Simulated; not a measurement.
{"material": "amorphous Ge₄₄Sb₅Te₂₈Se₂₃", "family": "selector and phase-change alloys", "design": {"base": "Ge", "second": "Se", "second_percent": 23, "third": "Te", "third_percent": 28, "fourth": "Sb", "fourth_percent": 5}, "nominal_atomic_percent": {"Ge": 44.0, "Sb": 5.0, "Se": 23.0, "Te": 28.0}, "method": "One cell of this glass, which learned potentials quenched from the melt and DFT then relaxed. One cell's values scatter about the glass's. The melts were cooled under a load, which was chosen to bring six trial glasses near their measured densities. So fast a quench leaves more disorder than a real glass has, and the composition may really crystallise or unmix. VASP then calculated the cells in r²SCAN+rVV10 at one k-point, without spin. A cell counts as relaxed if no force is over 0.15 eV/Å. A learned potential proposes how the ions follow a strain or a field, and directions in which it slides are pinned. That can leave one cell's modulus a fifth too high. The moduli are Voigt's averages, an upper bound. Neighbours are counted within 0.4 Å of the sum of their covalent radii but not across four-membered rings, and their means are over the atoms. The mean bond length averages each kind of bond's median. The formation energy is from the elements' crystals and molecules, whose runs had their own cutoff and k-meshes, with no correction. The electrons' responses are plain r²SCAN's. The spectrum is of independent electrons on a finer mesh, with the empty bands raised by HSE06's shift. Tauc's line is fitted where α is 100,000 to 400,000 per cm. The index is at 1550 nm, from that spectrum alone. The index leaves out the defects' absorption, below the Tauc gap or under 0.25 eV in r²SCAN. A nearly gapless cell's index can be a fifth from the others'.", "check_against_measurements": {"summary": "Against measurements on chalcogenide films and glasses, this method's mean error, and its root-mean-square error in a change, were: density 3% low and 4% (32 cases, and 1 with no value); Young's modulus 14% low and 20% (32 cases); index 7% high and 11% (18 cases); dielectric constant κ 4% high and 24% (8 cases, and 2 with no value); Tauc gap 22% low and 29% (27 cases). Over amorphous materials of all sorts, they were 1% high and 2% for 50 bond lengths, and 1% high and 13% for 53 coordination numbers. Between like materials the Tauc gap did no better than predicting no change. There were too few cases to judge dielectric constant κ. No formation energy or thermal conductivity was compared.", "properties": {"density": {"bar": "met", "least_change_taken_as_resolved": "10%"}, "Young's modulus": {"bar": "missed, with an error in a change of 20%, against a bar of 13% and 44% for predicting no change", "least_change_taken_as_resolved": "22%"}, "refractive index": {"bar": "missed, with an error in a change of 11%, against a bar of 3.5% and 22% for predicting no change", "least_change_taken_as_resolved": "13%"}, "mean bond length": {"bar": "missed, with an error in a change of 2.7% among films, against a bar of 2% and 22% for predicting no change", "least_change_taken_as_resolved": "4%"}, "mean coordination number": {"bar": "missed, with an error in a change of 13% (15% among films), against a bar of 10% and 69% for predicting no change", "least_change_taken_as_resolved": "17%"}}, "failed": {"Tauc gap, between like materials": "an error in a change of 29%, against a bar of 9% and 24% for predicting no change"}}, "doubts": ["Its gap in r²SCAN is under 0.25 eV on the spectrum's finer mesh, and defect levels often inflate such a cell's ε∞, which here is 15.9."], "atoms_in_the_cell": {"Ge": 44, "Sb": 4, "Se": 23, "Te": 28}, "density_g_per_cm3": 5.183, "youngs_modulus_gpa": 25.66, "mean_coordination": 2.949, "mean_bond_length_angstrom": 2.622, "formation_energy_ev_per_atom": -0.017, "static_dielectric_constant": 27.464, "refractive_index": 4.056, "tauc_gap_ev": 0.701, "bulk_modulus_gpa": 19.945, "shear_modulus_gpa": 9.98, "electronic_dielectric_constant": 15.917, "hse06_gap_between_levels_at_gamma_ev": 0.411, "failures": [], "structure_from_the_learned_potential": {"cubic_cell_side_angstrom": 14.27, "positions_angstrom": {"Ge": [[13.766, 6.268, 2.628], [6.056, 10.385, 11.049], [12.282, 2.14, 6.213], [6.368, 4.19, 11.126], [13.352, 11.246, 0.923], [5.588, 8.089, 6.669], [4.516, 13.346, 1.193], [13.394, 4.231, 14.097], [3.652, 3.153, 7.429], [10.333, 6.78, 0.898], [6.599, 6.513, 10.108], [10.704, 6.544, 11.146], [8.637, 2.694, 1.307], [6.326, 1.416, 4.286], [3.231, 7.009, 11.894], [8.315, 0.742, 6.099], [6.509, 8.553, 4.295], [7.315, 12.292, 6.005], [2.151, 1.301, 12.724], [8.805, 2.988, 6.987], [9.017, 2.053, 10.521], [3.456, 9.145, 13.637], [3.483, 12.261, 5.007], [9.904, 13.576, 8.719], [2.537, 13.327, 13.906], [4.798, 3.398, 1.876], [7.314, 8.447, 14.105], [4.456, 11.506, 2.84], [10.842, 7.711, 4.815], [2.225, 4.55, 0.938], [10.398, 3.095, 12.35], [13.186, 9.39, 10.613], [4.11, 3.462, 9.921], [8.435, 12.48, 13.896], [0.81, 2.953, 4.164], [9.49, 9.182, 8.339], [10.494, 10.134, 12.509], [6.892, 13.944, 0.859], [3.951, 3.382, 13.788], [1.606, 0.546, 9.589], [10.726, 13.39, 14.231], [3.658, 9.325, 1.894], [1.255, 9.471, 4.965], [12.886, 10.319, 6.755]], "Sb": [[13.072, 11.725, 9.019], [1.307, 13.687, 5.885], [0.839, 5.945, 8.877], [11.697, 5.635, 6.402]], "Se": [[5.171, 13.551, 6.045], [4.571, 7.75, 9.903], [10.549, 9.844, 6.021], [11.791, 7.865, 9.217], [7.93, 0.077, 2.961], [11.816, 4.931, 1.677], [0.595, 2.92, 1.642], [5.645, 10.261, 13.638], [13.302, 1.254, 4.197], [14.055, 8.247, 6.417], [1.61, 8.494, 2.854], [10.946, 0.409, 10.465], [7.145, 1.654, 13.867], [0.175, 0.44, 11.424], [12.248, 11.998, 12.959], [10.343, 11.281, 9.412], [3.747, 1.063, 10.688], [10.039, 3.655, 8.881], [9.099, 10.263, 0.416], [13.906, 5.134, 5.105], [5.403, 7.725, 2.303], [6.889, 3.752, 2.915], [3.347, 4.935, 3.018]], "Te": [[6.98, 11.014, 3.467], [11.568, 1.609, 14.194], [5.31, 5.624, 13.177], [8.545, 6.955, 3.832], [0.761, 6.497, 14.187], [8.08, 8.468, 11.246], [11.937, 7.922, 13.18], [1.057, 2.317, 7.786], [1.363, 8.527, 9.971], [12.272, 8.581, 2.849], [3.863, 1.032, 2.876], [12.452, 4.445, 11.36], [10.858, 13.978, 6.291], [6.733, 10.293, 7.758], [1.912, 12.464, 8.436], [0.712, 13.352, 1.482], [13.939, 11.619, 4.646], [10.248, 3.721, 4.885], [2.987, 5.711, 7.069], [11.381, 12.583, 2.318], [8.916, 4.856, 13.669], [3.361, 9.991, 6.365], [1.985, 4.513, 11.093], [7.552, 12.62, 11.518], [2.099, 11.1, 12.533], [7.815, 6.582, 7.685], [7.392, 14.166, 8.488], [6.527, 4.271, 6.852]]}}, "structure_relaxed_by_dft": {"cubic_cell_side_angstrom": 14.271, "positions_angstrom": {"Ge": [[13.752, 6.272, 2.5], [5.951, 10.382, 11.012], [12.271, 2.102, 6.318], [6.336, 4.14, 11.174], [13.311, 11.264, 0.949], [5.611, 8.066, 6.695], [4.525, 13.332, 1.146], [13.634, 4.223, 13.786], [3.556, 3.073, 7.354], [10.355, 6.773, 0.885], [6.626, 6.484, 10.165], [10.627, 6.608, 11.15], [8.682, 2.764, 1.314], [6.261, 1.392, 4.338], [3.17, 6.985, 11.981], [8.312, 0.754, 6.125], [6.52, 8.496, 4.302], [7.353, 12.307, 5.928], [2.084, 1.282, 12.741], [8.824, 2.996, 6.989], [8.964, 2.012, 10.585], [3.426, 9.138, 13.63], [3.526, 12.263, 4.931], [9.884, 13.606, 8.806], [2.543, 13.302, 13.884], [4.839, 3.416, 1.916], [7.369, 8.42, 14.061], [4.497, 11.474, 2.789], [10.84, 7.703, 4.871], [2.244, 4.472, 0.96], [10.416, 3.054, 12.414], [13.177, 9.434, 10.637], [4.127, 3.413, 9.847], [8.428, 12.518, 13.904], [0.898, 2.995, 4.256], [9.461, 9.189, 8.346], [10.422, 10.156, 12.526], [6.89, 13.982, 0.869], [4.031, 3.226, 13.816], [1.555, 0.498, 9.606], [10.72, 13.439, 14.207], [3.668, 9.268, 1.905], [1.294, 9.455, 4.957], [12.865, 10.384, 6.758]], "Sb": [[13.012, 11.785, 9.033], [1.317, 13.749, 5.775], [0.815, 5.903, 8.878], [11.826, 5.6, 6.373]], "Se": [[5.186, 13.565, 6.015], [4.592, 7.75, 10.027], [10.561, 9.891, 6.011], [11.762, 7.894, 9.206], [7.876, 0.066, 2.993], [11.947, 4.906, 1.361], [0.535, 2.992, 1.788], [5.64, 10.193, 13.572], [13.332, 1.29, 4.276], [14.053, 8.317, 6.476], [1.624, 8.395, 2.869], [10.944, 0.448, 10.558], [7.152, 1.702, 13.879], [0.15, 0.258, 11.453], [12.22, 11.985, 12.959], [10.34, 11.292, 9.466], [3.697, 1.042, 10.701], [9.974, 3.681, 8.925], [9.069, 10.283, 0.441], [13.936, 5.309, 4.864], [5.486, 7.725, 2.227], [6.927, 3.768, 2.941], [3.377, 4.972, 3.02]], "Te": [[7.014, 10.98, 3.514], [11.613, 1.607, 0.061], [5.224, 5.584, 13.217], [8.554, 6.826, 3.964], [0.992, 6.54, 14.054], [8.072, 8.523, 11.198], [11.905, 7.964, 13.176], [0.927, 2.365, 7.911], [1.379, 8.518, 9.973], [12.242, 8.523, 2.856], [3.837, 1.008, 2.83], [12.4, 4.496, 11.333], [10.847, 13.932, 6.348], [6.701, 10.356, 7.719], [1.83, 12.471, 8.34], [0.617, 13.461, 1.364], [13.976, 11.62, 4.614], [10.322, 3.712, 4.871], [3.016, 5.705, 7.166], [11.321, 12.605, 2.324], [8.892, 4.871, 13.655], [3.42, 9.998, 6.339], [2.038, 4.531, 11.057], [7.55, 12.567, 11.52], [2.052, 11.07, 12.501], [7.817, 6.535, 7.724], [7.371, 0.012, 8.538], [6.491, 4.249, 6.836]]}}, "run_times": ["melt and quench on a learned NEP in LAMMPS, and an anneal on PET-MAD-S 1.6, 6 runs (99 to 101 atoms): 930 to 1,014 s each on 4 vCPUs (AMD EPYC).", "r²SCAN+rVV10 relaxation in VASP, 6 runs (99 to 101 atoms): 534 to 1,205 s each on 16 vCPUs (AMD EPYC, Intel Xeon).", "r²SCAN response to a field in VASP, 3 runs (99 to 101 atoms): 1,442 to 3,630 s each on 16 vCPUs (AMD EPYC, Intel Xeon).", "r²SCAN+rVV10 force constants in VASP, 3 runs (99 to 101 atoms): 473 to 564 s each on 16 vCPUs (AMD EPYC, Intel Xeon).", "r²SCAN+rVV10 elastic constants in VASP, 6 runs (99 to 101 atoms): 706 to 1,185 s each on 16 vCPUs (AMD EPYC, Intel Xeon).", "HSE06 levels in VASP, 4 runs (99 to 101 atoms): 168 to 199 s each on 16 vCPUs (AMD EPYC, Intel Xeon).", "r²SCAN optical spectrum in VASP, 4 runs (99 to 101 atoms): 345 to 624 s each on 16 vCPUs (AMD EPYC, Intel Xeon).", "r²SCAN response to a field in VASP, with no result: 77 s on 16 vCPUs (Intel Xeon)."]}